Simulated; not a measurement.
{"formula": "Y2FeRuSi2", "space_group": "P-4m2", "property": "magnetic ground state among collinear orders", "method": {"name": "r²SCAN", "program": "dft", "known_error": "On metals of V to Ni other than oxides and halides in our tests, it told rightly whether a magnet has a net moment or is an antiferromagnet in 82 of 96, made strong magnets' net moments 14% too large on average, and gave moments to 13 of 22 that have no magnetic order. Its competing phases and elements may have used any of our builds. Put on one zero, their energies agreed within 0.13 meV per atom in nine of ten, but about one magnetic run in fifty ended in another state."}, "notes": ["The moments are spins alone, and a site's is that within a sphere whose radius is about 0.4 of its atom's shortest bond.", "The polarisation is averaged over about 0.1 eV.", "Moments that are too large can reverse the polarisation's sign, as they do in iron.", "r²SCAN puts the magnetic metals Cr, Fe and Co too low in energy beside many of their compounds, so one that has been made can seem unstable, most of all where that element is among its competing phases.", "In our tests r²SCAN made most magnetic metals' net moments too large, a few by over half. A weak moment can be several times too large, and even a large one may not be real."], "caution": "Some of these results are doubtful; see the notes after them.", "values": {"magnetic_order": "ferrimagnetic", "kind_of_order_is_decided_in_this_method": true, "net_moment_μB_per_formula_unit": 0.3, "magnetisation_T": 0.032, "site_moments_μB": {"Y": 0.06, "Fe": [2.48, -2.58], "Si": [0.03, -0.03, 0.01]}, "spin_polarisation_at_fermi_level_percent": 10, "list_of_orders": [{"order": "the ground state's order (spins opposed in half of the Fe–Fe pairs at 3.98 Å and all at 7.04 Å)", "energy_meV_per_magnetic_atom": -57}, {"order": "spins opposed in half of the Fe–Fe pairs at 3.98 Å and none at 7.04 Å", "energy_meV_per_magnetic_atom": -22}, {"order": "spins opposed in all of the Fe–Fe pairs at 3.98 Å and none at 7.04 Å", "energy_meV_per_magnetic_atom": -16.2}, {"order": "spins opposed in all of the Fe–Fe pairs at 3.98 Å and all at 7.04 Å", "energy_meV_per_magnetic_atom": -5.1}, {"order": "parallel spins", "energy_meV_per_magnetic_atom": 0}]}, "structure": {"cell": {"a": 3.965, "c": 7.079}, "sites": [["Y", "2g", 0, 0.5, 0.3324], ["Fe", "1a", 0, 0, 0], ["Ru", "1b", 0.5, 0.5, 0], ["Si", "2g", 0, 0.5, 0.7984]], "relaxed_in": "r²SCAN", "starting_structure": "a calculated one from the Open Quantum Materials Database"}, "ground_state": {"method": "r²SCAN", "program": "dft", "energy_above_hull_meV_per_atom": 72}, "notes_on_the_results": {"notes": ["By their coarse meshes of k-points, the list's energies can be several meV off.", "Spins are opposed in half of the Fe–Fe pairs at 3.96 Å and in all at 5.61 Å.", "This is the lowest state found from 17 collinear starts. The list's distances and energies, per Fe, are from rougher runs with fewer k-points, on one structure close to the final one. With the two compared states relaxed and with the full k-points, this state lies 10.3 meV per Fe below parallel spins. The list leaves out further states, from +7.1 up.", "In its magnetic order, a distortion shifts atoms by up to 0.04 Å, which is averaged out in the structure that is given."]}}